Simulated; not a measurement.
{"title": "Selective deposition: the packing of a layer of AcOH [acetic acid] on amorphous Ta₂O₅ with 4.7 OH per nm²", "series": [{"series": "Selective deposition: a layer of AcOH [acetic acid] on each surface", "what_changes": "the surface"}, {"series": "Selective deposition: a layer of each inhibitor on amorphous Ta₂O₅ with 4.7 OH per nm²", "what_changes": "the inhibitor"}], "layer": "a layer of C₂H₃O₂ from AcOH, held by O–Ta bonds, in place of some of the face's OH", "equation": "AcOH + OH* → C₂H₃O₂* + H₂O", "notation": "A star marks what is bound to the surface.", "method": {"slab": "The slab was cut from a glass that the learned potential PET-MAD-S 1.6 quenched from the melt, and that r²SCAN+rVV10 relaxed to zero stress. Its lower part is held, and carries three split water molecules. That potential placed the water, and annealed the slab, and r²SCAN+rVV10 then chose among several forms. For this record DFT relaxed all but the 49 held atoms of the slab's 102 (Ta₂₄H₁₂O₆₆), in a periodic cell of 11.13 by 11.42 Å at 92° (1.27 nm²) that is 30 Å high.", "dft": "Plane-wave PAW DFT, with a cutoff of 540 eV (around which the plane waves fade out), the Γ point alone, Gaussian smearing of 0.01 eV and a dipole correction. Each gas is one molecule in a box, at the same cutoff. Structures were converged on r²SCAN+rVV10's own forces, nearly always to 0.04 eV/Å, and to 0.1 unless a doubt says otherwise, by our optimiser, in which a learned potential only chooses the next point. Each energy is then a single point with a search for lower electronic states, magnetic ones included. The values in HSE06-D3(BJ), optB88-vdW, rev-vdW-DF2 and ωB97M-V are such single points on r²SCAN+rVV10's structures, and not those methods' own minima or saddles.", "form": "Its form is the product of a first reaction on the clean face: condensation of its O–H with the face's O–H group. Our rule on r²SCAN+rVV10's rates picked it as the likeliest to last, of the forms that were calculated.", "search": "Molecules were added one at a time, from 405 starts in all, which the potential PET-MAD (PET-MAD-S 1.6, learned from r²SCAN without spin), with D3(BJ) added, relaxed and ranked. In that search each took the lowest site that was left, and the earlier ones kept theirs, though DFT may have preferred other sites at each coverage. The best were also annealed from 450 K with a second learned potential. At each listed coverage DFT took a few steps from the best few of each search, and relaxed the lowest. A lower packing may exist.", "lower_forms": "In r²SCAN+rVV10, the search for a precursor's reactions on this layer found the cell with 4 molecules 0.12 eV lower, the cell with 5 molecules 0.53 eV lower and the layer with a hole 0.14 eV lower. DFT relaxed each such form, in which molecules or protons have moved. The energies below are the lowest forms', but the structures, their other properties and the run times are the first search's."}, "known_errors": ["This method's transition states missed our check against measurements: r²SCAN+rVV10 put 18 of 19, mostly of small molecules on silicon and metals, lower against the gas than experiments do, and was off by 0.38 eV on average (76% of their mean size, or 3.7 decades in a rate at 250 °C), and rev-vdW-DF2 by 0.30 eV (59%). A second check judged r²SCAN+rVV10's mean errors by pass marks that we fixed beforehand. Its measurements are mostly of small molecules, and its desorptions mostly of weakly bound ones, near 200 K. The 55 free-energy barriers to desorption from metals were 22% off, mostly too high, which passes, but is no better than guessing one value for all (rev-vdW-DF2 was 30% off, mostly too low, and misses). Without Au and Ag r²SCAN+rVV10's error is 32%, which would miss. The 31 on bare oxides and graphite were 18% off, which passes (rev-vdW-DF2 was 29% off, and misses). The 20 prefactors of desorption were 1.5 decades off, mostly too high, which only just passes, but is no better than guessing one value for all. The 16 free-energy barriers to a first reaction on metals were 26% off, mostly too low, which misses (rev-vdW-DF2 was 26% off, mostly too low, and misses). The 14 free-energy barriers to a layer's decomposition on metals were 51% off, mostly too high, which misses, and is no better than guessing one value for all (rev-vdW-DF2 was 50% off, and misses). The worst was four times too high, in a perfect layer that left its fragments no free site, and 3 more layers gave no value. The 10 chances that a precursor reacts at a collision were 4.2 decades off, too high in 8, which misses, and is no better than guessing one value for all (rev-vdW-DF2 was 4.0 decades off, too high in 8, and misses). About half of those references are our estimates from the dose that saturates a face, whereas the calculation is for its best site. The 12 chances that H₂ or CH₄ reacts at a collision with a metal were 1.6 decades off, too high in 12, which passes (rev-vdW-DF2 was 1.0 decades off, too high in 10, and passes). The 43 full layers' densities were 27% off, which misses. On metals the outcome was right for 42 of 43 molecules that react on heating, and 18 of 27 that leave whole, which misses. Another 5 of its slowest cases hadn't ended. No rate was checked for a precursor of Mo, Ru or Hf, on a native oxide, or for any precursor on a layer.", "Of 30 random early layers that were searched again, twice as hard and from another seed, 28 (nine on conductors) were compared in r²SCAN+rVV10, as the other two had since been given another form. The full layer's count changed in 10 (36%), by one molecule in seven and by two in three, so its density is rough. At the same coverage the mean energy of adding moved by 0.05 eV on average (4% of its mean size), either way. The first molecule's moved by over 0.1 eV in five, and by 0.69 eV (32%) at most.", "This is one patch of 1.3 nm² of one glass, whose sites differ from each other and from other patches'.", "Every molecule takes one form, that of the first on the clean face, and counts only if it lies about as close to the face as that. Later reactions, such as further bonds to the face or cross-links, are left out, as are the barriers to adding each molecule. The cell holds a whole number of molecules, so the density comes in steps of 0.79 per nm². A real layer has disorder and gaps that so small a cell can't show.", "Energies are electronic ones, extrapolated to no smearing, with no zero-point, thermal or entropy terms and no spin–orbit coupling. They hold for this slab and coverage, and the slab's size wasn't varied for this case.", "These are calculated steps on ideal slabs, and no forecast of whether or where a film grows, even where the methods agree. A rule that we built on such steps called 22 of 50 published cases of selective deposition rightly (44%), where always saying “no selectivity” gets 25.", "The Ta₂O₅ slab isn't in its lowest form. The values here count from the slab as it was prepared, unless they say otherwise."], "coverages": {"about": "An energy of adding is the equation's, for each molecule that was added since the row before, and is negative where that is favourable. Heights are those of each molecule's top atom above the clean face's four highest heavy atoms. The hidden share and the widest opening (a circle's diameter) are of the molecules' van der Waals spheres, seen from straight above. The spacing is the mean distance to the nearest molecule's foot. Charges are Bader's, for each molecule's largest fragment. All but the energies are r²SCAN+rVV10's.", "in_order": [{"molecules": 0, "per_nm2": 0.0, "protons_on_the_face": {"O–H": 6}, "dipole_e_Å": 0.37, "levels_from_the_vacuum_eV": {"highest_filled": -6.64, "lowest_empty": -2.87}}, {"molecules": 1, "per_nm2": 0.8, "energy_of_adding_eV": {"r²SCAN+rVV10": -0.51, "rev-vdW-DF2": -0.48, "optB88-vdW": -0.57, "HSE06-D3(BJ)": -0.61, "ωB97M-V": -0.53}, "bonds_to_the_face": {"O–Ta": {"for_each_molecule": 1.0, "mean_Å": 2.05}}, "hydrogen_bonds": {"the face's O–H to its O": {"for_each_molecule": 1.0, "mean_Å": 1.66}}, "heights_Å": [0.7], "spacing_Å": 11.1, "hidden_share": 0.16, "widest_opening_Å": 10.2, "charge_e": -0.7, "protons_on_the_face": {"O–H": 5}, "dipole_e_Å": 0.0, "levels_from_the_vacuum_eV": {"highest_filled": -6.92, "lowest_empty": -3.4}}, {"molecules": 2, "per_nm2": 1.6, "bonds_to_the_face": {"O–Ta": {"for_each_molecule": 1.0, "mean_Å": 2.04}}, "hydrogen_bonds": {"the face's O–H to its O": {"for_each_molecule": 1.5, "mean_Å": 1.76}}, "heights_Å": [0.7, 3.1], "spacing_Å": 3.5, "hidden_share": 0.3, "widest_opening_Å": 6.7, "charge_e": -0.68, "protons_on_the_face": {"O–H": 4}, "dipole_e_Å": 0.01, "levels_from_the_vacuum_eV": {"highest_filled": -6.74, "lowest_empty": -3.37}}, {"molecules": 3, "per_nm2": 2.4, "bonds_to_the_face": {"O–Ta": {"for_each_molecule": 1.0, "mean_Å": 2.02}}, "hydrogen_bonds": {"the face's O–H to its O": {"for_each_molecule": 1.0, "mean_Å": 1.6}}, "heights_Å": [0.7, 3.0, 3.8], "spacing_Å": 3.7, "hidden_share": 0.42, "widest_opening_Å": 5.4, "charge_e": -0.66, "protons_on_the_face": {"O–H": 3}, "dipole_e_Å": 0.12, "levels_from_the_vacuum_eV": {"highest_filled": -6.61, "lowest_empty": -3.23}}, {"molecules": 4, "per_nm2": 3.1, "energy_of_adding": "In r²SCAN+rVV10 it's -0.11 eV between the first search's packings, and -0.23 between the lowest forms found. What lowered one of the two cells may lower the other too, so it probably lies between those.", "bonds_to_the_face": {"O–Ta": {"for_each_molecule": 1.2, "mean_Å": 2.05}, "C–Ta": {"for_each_molecule": 0.2, "mean_Å": 2.53}}, "hydrogen_bonds": {"the face's O–H to its O": {"for_each_molecule": 0.5, "mean_Å": 1.59}}, "heights_Å": [0.8, 3.0, 3.0, 3.9], "spacing_Å": 3.9, "hidden_share": 0.53, "widest_opening_Å": 3.9, "charge_e": -0.64, "protons_on_the_face": {"O–H": 2}, "dipole_e_Å": 0.32, "levels_from_the_vacuum_eV": {"highest_filled": -6.01, "lowest_empty": -2.98}}, {"molecules": 5, "per_nm2": 3.9, "is": "the full layer", "energy_of_adding": "In r²SCAN+rVV10 it's -0.01 eV between the first search's packings, and -0.42 between the lowest forms found. What lowered one of the two cells may lower the other too, so it probably lies between those.", "bonds_to_the_face": {"O–Ta": {"for_each_molecule": 1.4, "mean_Å": 2.11}, "C–Ta": {"for_each_molecule": 0.4, "mean_Å": 2.54}}, "hydrogen_bonds": {"its O–H to the face's O": {"for_each_molecule": 0.2, "mean_Å": 1.62}}, "formulas_after_protons_moved": {"C₂H₃O₂": 4, "C₂H₄O₂": 1}, "heights_Å": [0.7, 1.0, 2.8, 3.0, 3.5], "spacing_Å": 3.7, "hidden_share": 0.69, "widest_opening_Å": 3.2, "charge_e": -0.51, "dipole_e_Å": 0.45, "levels_from_the_vacuum_eV": {"highest_filled": -5.87, "lowest_empty": -2.81}}]}, "full_layer": {"criterion": "By our own criterion the layer is full once further molecules would each gain over 0.9 eV less than the first, on average. That is, roughly and within bounds of our own, how much more weakly a molecule could bind and still be taken up and stay at 200 °C.", "molecules": 5, "per_nm2": 3.9, "beyond": "The search saw no open site left of the sort that this form needs.", "count_by_each_method_among_the_listed_coverages": {"r²SCAN+rVV10": 5, "rev-vdW-DF2": 5, "optB88-vdW": 5, "HSE06-D3(BJ)": 5, "ωB97M-V": 5}}, "values": [{"quantity": "the energy of adding the first molecule", "eV": {"r²SCAN+rVV10": -0.51, "rev-vdW-DF2": -0.48, "optB88-vdW": -0.57, "HSE06-D3(BJ)": -0.61, "ωB97M-V": -0.53}, "agreement": "The slab's 5 methods with dispersion agree on the sign, and span 0.13 eV, or 25% of r²SCAN+rVV10's value."}, {"quantity": "the mean energy of adding a molecule, up to the full layer", "eV": {"r²SCAN+rVV10": -0.37, "rev-vdW-DF2": -0.33, "optB88-vdW": -0.42, "HSE06-D3(BJ)": -0.37, "ωB97M-V": -0.38}, "agreement": "The slab's 5 methods with dispersion agree on the sign, and span 0.09 eV, or 24% of r²SCAN+rVV10's value."}], "structure": {"about": "The full layer as r²SCAN+rVV10 relaxed it, in Å, without the hydrogens on carbon. The vacuum lies along +z.", "cell_in_the_plane": [[11.13, 0.0], [-0.44, 11.41]], "molecules": ["C 3.81 3.84 17.28; C 2.56 4.62 17.02; O 1.76 4.95 17.87; O 2.41 4.96 15.74", "C 6.13 0.34 20.12; C 6.31 0.21 18.65; O 7.32 -0.37 18.14; O 5.45 0.69 17.84", "C 2.48 7.95 19.15; C 3.50 8.29 18.14; O 4.57 8.90 18.56; O 3.34 7.99 16.94", "C 9.62 5.41 19.07; C 9.03 4.59 17.99; O 9.75 3.97 17.15; O 7.76 4.51 17.80", "C 0.68 1.03 17.11; C 2.01 0.33 17.06; O 2.35 -0.59 17.78; O 2.82 0.84 16.13"], "atoms_of_the_face_that_they_are_bonded_to": "Ta 3.44 0.47 14.32; Ta 8.06 3.51 15.93; Ta 1.82 5.83 14.10; Ta 6.58 0.05 16.10; Ta 4.21 8.60 15.05; H 5.09 9.18 17.75"}, "run_times": ["search for a layer's packing with the learned potential PET-MAD and D3(BJ), 6 runs (109 to 144 atoms): 4 to 610 s each on 32 vCPUs (AMD EPYC, Intel Xeon).", "r²SCAN+rVV10 relaxation, with the learned potential PET-MAD choosing the steps, 3 runs (102 to 122 atoms): 34 to 315 s each on 16 vCPUs (AMD EPYC, Intel Xeon).", "r²SCAN+rVV10 single point, with a search for lower electronic states, 8 runs (102 to 127 atoms): 144 to 170 s each on 16 vCPUs (AMD EPYC).", "anneals by molecular dynamics, and relaxations with a learned potential, and not DFT, 5 runs (107 to 127 atoms): 130 to 146 s each on one shared H100.", "r²SCAN+rVV10 start of a relaxation, with the learned potential PET-MAD choosing the steps, 25 runs (107 to 127 atoms): 42 to 182 s each on 16 vCPUs (AMD EPYC).", "r²SCAN+rVV10 relaxation of a molecule in the DFT code, with the learned potential PET-MAD choosing the steps, 2 runs (3 to 8 atoms): 28 to 30 s each on 8 vCPUs (AMD EPYC).", "r²SCAN+rVV10 single point of a molecule in the DFT code, with a search for lower electronic states, 2 runs (3 to 8 atoms): 17 to 28 s each on 8 vCPUs (AMD EPYC).", "search for a layer's weakest molecule with the learned potential PET-MAD and D3(BJ) (137 atoms): 131 s on 16 vCPUs (AMD EPYC).", "rev-vdW-DF2 single point, with a search for lower electronic states, 7 runs (102 to 127 atoms): 75 to 93 s each on 16 vCPUs (AMD EPYC).", "optB88-vdW single point, with a search for lower electronic states, 7 runs (102 to 127 atoms): 74 to 86 s each on 16 vCPUs (AMD EPYC, Intel Xeon).", "HSE06-D3(BJ) single point, with a search for lower electronic states, 7 runs (102 to 127 atoms): 16 to 22 s each on one H200.", "ωB97M-V single point, with a search for lower electronic states, 7 runs (102 to 127 atoms): 43 to 50 s each on one H200.", "rev-vdW-DF2 single point of a molecule in the DFT code, with a search for lower electronic states, 2 runs (3 to 8 atoms): 15 to 17 s each on 8 vCPUs (AMD EPYC).", "optB88-vdW single point of a molecule in the DFT code, with a search for lower electronic states, 2 runs (3 to 8 atoms): 16 to 20 s each on 8 vCPUs (AMD EPYC).", "HSE06-D3(BJ) single point of a molecule in the DFT code, with a search for lower electronic states, 2 runs (3 to 8 atoms): 19 s each on 8 vCPUs (AMD EPYC).", "ωB97M-V single point of a molecule in the DFT code, with a search for lower electronic states, 2 runs (3 to 8 atoms): 55 to 56 s each on 8 vCPUs (AMD EPYC)."]}